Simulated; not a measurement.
{"formula": "Nb2Ir2InSb", "space_group": "I-42d", "property": "relaxed structure and formation energy", "method": {"name": "r²SCAN", "program": "dft", "known_error": "On alloys and other crystals with few anions or none in our tests, it missed measured formation enthalpies by 0.05 eV per atom and volumes by 1.5% on average. Its competing phases and elements may have used one too. Put on one zero, their energies agreed within 0.13 meV per atom in nine of ten, but about one magnetic run in fifty ended in another state."}, "notes": ["A learned potential took the relaxation's first steps, and DFT finished it. No distortion of lower symmetry was looked for, except any that an order of spins or orbitals brings, so the crystal may be unstable against one.", "The values with spin–orbit coupling rest on a further run, with no atom moved. All the others leave it out.", "The hull is built from a list of measured and predicted phases of these elements, in the same method. Most of those were relaxed by a learned potential and then loosely by DFT, which in a few left the potential's cell as it was.", "In our tests the cohesive energies of 22 transition metals missed by 0.4 eV per atom on average, and a compound carries its elements' errors in proportion.", "Our list of phases has no other structure of this formula, so none was compared.", "In an intermetallic compound, boride, carbide or silicide of a transition metal, the gap in r²SCAN can be too wide as well as too narrow."], "caution": "Some of these results are doubtful; see the notes after them.", "structure": {"cell": {"a": 6.198, "c": 12.418}, "sites": [["Nb", "8c", 0, 0, 0.2465], ["Ir", "8d", 0.2589, 0.25, 0.125], ["In", "4a", 0, 0, 0], ["Sb", "4b", 0, 0, 0.5]], "relaxed_in": "r²SCAN", "before_relaxation": {"source": "a calculated one from the Open Quantum Materials Database", "space_group": "I-42d", "cell": {"a": 6.231, "c": 12.498}, "sites": [["Nb", "8c", 0, 0, 0.2463], ["Ir", "8d", 0.259, 0.25, 0.125], ["In", "4a", 0, 0, 0], ["Sb", "4b", 0, 0, 0.5]]}}, "values": {"formation_energy_eV_per_atom": -0.598, "energy_above_hull_meV_per_atom": 0, "cohesive_energy_eV_per_atom": 5.94, "band_gap_eV": 0.54, "gap_is_direct": true, "least_direct_gap_eV": 0.54, "density_g_per_cm3": 11.23, "volume_Å3_per_atom": 19.88, "magnetic_order": "none", "formation_energy_with_spin_orbit_eV_per_atom": -0.593, "band_gap_with_spin_orbit_eV": 0.56, "least_direct_gap_with_spin_orbit_eV": 0.56, "dimensions_of_bonding": 3, "is_polar": false, "nearest_neighbours_Å": {"Ir–Sb": 2.65, "Nb–Ir": 2.68, "Ir–In": 2.72}, "neighbours": {"Nb": "4 Ir (2 at 2.68 and 2 at 2.69 Å), 3 In (1 at 3.06 and 2 at 3.10 Å) and 3 Sb (2 at 3.10 and 1 at 3.15 Å)", "Ir": "2 Sb at 2.65 Å, 4 Nb (2 at 2.68 and 2 at 2.69 Å) and 2 In at 2.72 Å", "In": "4 Ir at 2.72 Å and 6 Nb (2 at 3.06 and 4 at 3.10 Å)", "Sb": "4 Ir at 2.65 Å and 6 Nb (4 at 3.10 and 2 at 3.15 Å)"}, "lowest_mixture_of_other_formulas": [{"formula": "Nb4Ir5Sb5", "space_group": "I-4", "share_of_atoms": 0.467, "formation_energy_eV_per_atom": -0.618, "structure_is_from": "OQMD"}, {"formula": "IrIn3", "space_group": "Pnma", "share_of_atoms": 0.222, "formation_energy_eV_per_atom": -0.269, "structure_is_from": "the Materials Project"}, {"formula": "Nb3Ir", "space_group": "Pm-3n", "share_of_atoms": 0.178, "formation_energy_eV_per_atom": -0.487, "structure_is_from": "the Materials Project"}, {"formula": "NbIr", "space_group": "Cmcm", "share_of_atoms": 0.133, "formation_energy_eV_per_atom": -0.59}], "energy_above_that_mixture_meV_per_atom": -84}, "notes_on_the_results": {"notes": ["With a gap as narrow as this crystal's, r²SCAN can put the wrong valley lowest, as it does in Ge.", "The formation energy is relative to bcc Nb, fcc Ir, tetragonal In and rhombohedral Sb.", "The relaxed crystal is itself among the listed phases, one from our own calculations.", "No moments survive from a start with parallel spins.", "The band gap is direct, at Γ."]}, "run_times": {"relaxation_and_ground_state": ["The learned potential PET-MAD, first guess at the structure, which DFT may not use (12 atoms): 20 s on 4 vCPUs (AMD EPYC).", "r²SCAN single point, 4 runs (12 atoms): from 13 s (75 k-points) to 27 s (6×6×6 k-mesh) on 4 vCPUs (AMD EPYC), summing to 77 s.", "r²SCAN relaxation (12 atoms, 75 k-points, 6 steps): 23 s on 4 vCPUs (AMD EPYC).", "r²SCAN single point with band energies, 2 runs (12 atoms, 5×5×5 k-mesh): 18 s (bands at 6 k-points) and 35 s (bands at 61 k-points) on 4 vCPUs (AMD EPYC).", "r²SCAN+SOC single point with band energies (12 atoms, 75 k-points, bands at 7 k-points): 17 s on 16 vCPUs (AMD EPYC).", "Together these used 16 vCPU-minutes."]}}